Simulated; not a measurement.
{"material": "Zn0.67Mg0.33O with Ti on 4.17% of the cation sites and compensating vacancies on 4.17% of the cation sites, stress-free", "series": ["Zn0.67Mg0.33O with 2 X on cation sites and 2 cation vacancies, in a cell of 48 formula units, stress-free: the element X changes", "Zn0.67Mg0.33O with n Ti on cation sites and n cation vacancies, in a cell of 48 formula units, stress-free: the number n changes"], "method": "Plane-wave PAW DFT in our DFT code, with static nuclei, in a neutral periodic cell of 48 formula units, Zn28Mg16Ti2O48. Structures were searched with the learned potential PET-MAD, which also proposed the steps, and relaxed on r²SCAN+rVV10's forces at the k-point (¼, ¼, ¼). Values in r²SCAN, PBEsol and LDA are each relaxed again in that functional, on its own lattice, and HSE06's are single points on the r²SCAN+rVV10 structures. Energies, gaps and charges are taken on four k-points that include Γ, after a search for lower electronic states, which also tries spin in the main method, and in the others if the gap is narrow. A gap is between the last filled and the first empty level there, a defect's included. The smooth cutoff is centred at 570 eV, or 510 eV in HSE06. The cell's size and c/a are free, and it keeps its hexagonal or cubic shape. The cations are in one fixed quasi-random arrangement. Coordinations are Hoppe's effective ones, with their weighted bond lengths. PET-MAD tried each compensating vacancy or guest anion on each site in turn, separately in each stress-free phase. The layered structure is the wurtzite's own cell, relaxed with each column's mean buckling held at zero, so it needn't be a minimum. Rock salt and zinc blende have a quasi-random arrangement of their own. Two cells' levels are lined up by the mean electrostatic potential at their O atoms. There is no vibrational, surface or interface energy.", "known_errors": ["The checks against measurements give mean differences, for r²SCAN+rVV10 unless another method is named. Our marks were set beforehand. A value's is in brackets, and changes between compositions or stresses have to be within 50% of their size, with 80% going the right way.", "The lattice constant a, against AlScN and GaScN films: 0.8% off on 13 values (mark 1%); the changes are 31% off; 9 of 9 go the right way. This met our marks.", "The ratio c/a, against AlScN, AlBN, GaScN and ZnMgO films: 0.9% off on 20 values (mark 1.5%); the changes are 33% off; 12 of 12 go the right way. This met our marks.", "The HSE06 gap, against AlScN, AlBN, AlYN and ZnMgO films: 12% off on 13 values (mark 10%); the changes are 39% off; 7 of 8 go the right way. This missed our marks.", "The dopant's share past which rock salt is lower than wurtzite, against where it first appears in films: 33% off on 4 values (mark 25%). This missed our marks. It's 49% against 35 to 40% in AlScN, 37% against 58% in ZnMgO, and 19% against 30% in AlCrN.", "Other dopants weren't checked, nor the effects of vacancies or strain.", "VASP's r²SCAN+rVV10 differs by 1% on 7 energies (of 339 meV per formula unit on average).", "In undoped crystals, on 33 energies (of 350 meV per formula unit on average), the differences from the RPA are 3% for r²SCAN+rVV10, 5% for r²SCAN, 9% for PBEsol, 6% for LDA and 4% for HSE06.", "A doped cell's stress-free phases are searched twice, the second time harder. So a lower form may remain.", "Another quasi-random arrangement of the dopants changed 36 energies between phases by 5% on average, and 27 meV per formula unit at most."], "doubts": ["Some of these results are doubtful; see the notes after them."], "energy_over_the_wurtzite_phase_meV_per_formula_unit": {"layered hexagonal (held flat)": {"r²SCAN+rVV10": 1.4, "LDA": 7.9, "HSE06": 19.2, "methods_agree_on_the_sign": "too close to tell among these, but the wurtzite phase isn't kept in r²SCAN and PBEsol"}, "rock salt": {"r²SCAN+rVV10": -37.4, "LDA": -7.8, "HSE06": 51.5, "methods_agree_on_the_sign": "no among these, but the wurtzite phase isn't kept in r²SCAN and PBEsol"}, "zinc blende": {"r²SCAN+rVV10": 51.4, "LDA": 48.6, "HSE06": 47.5, "methods_agree_on_the_sign": "yes among these, but the wurtzite phase isn't kept in r²SCAN and PBEsol"}}, "lowest_of_these": {"r²SCAN+rVV10": "rock salt", "LDA": "rock salt", "HSE06": "wurtzite"}, "changes": {"from": "ZnO with Mg on 33.3% of the cation sites, stress-free", "the layered hexagonal (held flat) phase's energy over the wurtzite phase's, in meV per formula unit": {"r²SCAN+rVV10": -40.8, "LDA": -42.0, "HSE06": -48.2, "methods_agree_on_the_sign": "yes among these, but the wurtzite phase isn't kept in r²SCAN and PBEsol"}, "the rock salt phase's energy over the wurtzite phase's, in meV per formula unit": {"r²SCAN+rVV10": -52.9, "LDA": -58.6, "HSE06": -65.1, "methods_agree_on_the_sign": "yes among these, but the wurtzite phase isn't kept in r²SCAN and PBEsol"}, "the zinc blende phase's energy over the wurtzite phase's, in meV per formula unit": {"r²SCAN+rVV10": 23.0, "LDA": 24.8, "HSE06": 13.9, "methods_agree_on_the_sign": "yes among these, but the wurtzite phase isn't kept in r²SCAN and PBEsol"}, "the wurtzite phase's gap, in eV": {"r²SCAN+rVV10": 0.09, "LDA": 0.11, "HSE06": 0.02, "methods_agree_on_the_sign": "too close to tell among these, but the wurtzite phase isn't kept in r²SCAN and PBEsol"}, "the wurtzite phase's last filled and first empty levels, in eV": {"HSE06": [0.22, 0.25]}}, "phases": {"wurtzite": {"search": "PET-MAD relaxed 171 starts, of which 160 kept this phase, and r²SCAN+rVV10 refined 7.", "r²SCAN+rVV10": {"a_A": 3.279, "c_A": 4.974, "c_over_a": 1.517, "mean_u": 0.4084, "least_and_most_buckling_of_a_column_A": [-0.09, 0.52], "volume_per_cation_site_A3": 23.15, "by_element": {"Zn": {"coordination": 4.0, "bond_A": 1.968, "bader_charge_e": 1.28}, "Mg": {"coordination": 4.0, "bond_A": 1.967, "bader_charge_e": 1.74}, "Ti": {"coordination": 4.3, "bond_A": 1.889, "bader_charge_e": 2.27}, "O": {"coordination": 3.8, "bond_A": 1.962, "bader_charge_e": -1.42}}}, "LDA": {"a_A": 3.244, "c_A": 4.938}, "gap_eV": {"r²SCAN+rVV10": 2.12, "LDA": 1.7, "HSE06": 3.36}, "lowest_sites_found": [{"what": "cation vacancy", "bonded_sites": ["O", "O", "O", "O"], "nearest_dopant_A": 3.1, "nearest_vacancy_A": 3.1}, {"what": "cation vacancy", "bonded_sites": ["O", "O", "O", "O"], "nearest_dopant_A": 3.3, "nearest_vacancy_A": 3.1}]}, "layered hexagonal (held flat)": {"r²SCAN+rVV10": {"a_A": 3.435, "c_A": 4.344, "c_over_a": 1.265, "mean_u": 0.5, "least_and_most_buckling_of_a_column_A": [0.0, 0.0], "volume_per_cation_site_A3": 22.19, "by_element": {"Zn": {"coordination": 4.6, "bond_A": 2.031, "bader_charge_e": 1.3}, "Mg": {"coordination": 4.6, "bond_A": 2.021, "bader_charge_e": 1.74}, "Ti": {"coordination": 4.5, "bond_A": 1.886, "bader_charge_e": 2.27}, "O": {"coordination": 4.4, "bond_A": 2.018, "bader_charge_e": -1.44}}}, "r²SCAN": {"a_A": 3.443, "c_A": 4.36}, "PBEsol": {"a_A": 3.44, "c_A": 4.371}, "LDA": {"a_A": 3.401, "c_A": 4.309}, "gap_eV": {"r²SCAN+rVV10": 2.11, "r²SCAN": 2.15, "PBEsol": 1.59, "LDA": 1.7, "HSE06": 3.36}, "last_filled_and_first_empty_levels'_shifts_from_the_wurtzite_phase_eV": {"HSE06": [0.08, 0.07]}}, "rock salt": {"search": "PET-MAD relaxed 171 starts, of which 171 kept this phase, and r²SCAN+rVV10 refined 18.", "r²SCAN+rVV10": {"a_A": 4.234, "volume_per_cation_site_A3": 18.97, "by_element": {"Zn": {"coordination": 5.9, "bond_A": 2.119, "bader_charge_e": 1.33}, "Mg": {"coordination": 5.9, "bond_A": 2.096, "bader_charge_e": 1.75}, "Ti": {"coordination": 5.9, "bond_A": 1.975, "bader_charge_e": 2.33}, "O": {"coordination": 5.6, "bond_A": 2.104, "bader_charge_e": -1.45}}}, "r²SCAN": {"a_A": 4.246}, "PBEsol": {"a_A": 4.247}, "LDA": {"a_A": 4.194}, "gap_eV": {"r²SCAN+rVV10": 2.55, "r²SCAN": 2.54, "PBEsol": 1.83, "LDA": 2.06, "HSE06": 3.74}, "last_filled_and_first_empty_levels'_shifts_from_the_wurtzite_phase_eV": {"HSE06": [0.18, 0.56]}, "lowest_sites_found": [{"what": "cation vacancy", "bonded_sites": ["O", "O", "O", "O", "O", "O"], "nearest_dopant_A": 4.2, "nearest_vacancy_A": 7.3}, {"what": "cation vacancy", "bonded_sites": ["O", "O", "O", "O", "O", "O"], "nearest_dopant_A": 4.2, "nearest_vacancy_A": 7.3}]}, "zinc blende": {"search": "PET-MAD relaxed 171 starts, of which 171 kept this phase, and r²SCAN+rVV10 refined 18.", "r²SCAN+rVV10": {"a_A": 4.556, "volume_per_cation_site_A3": 23.64, "by_element": {"Zn": {"coordination": 3.9, "bond_A": 1.962, "bader_charge_e": 1.27}, "Mg": {"coordination": 3.9, "bond_A": 1.956, "bader_charge_e": 1.73}, "Ti": {"coordination": 3.9, "bond_A": 1.829, "bader_charge_e": 2.22}, "O": {"coordination": 3.7, "bond_A": 1.952, "bader_charge_e": -1.41}}}, "r²SCAN": {"a_A": 4.57}, "PBEsol": {"a_A": 4.568}, "LDA": {"a_A": 4.512}, "gap_eV": {"r²SCAN+rVV10": 1.7, "r²SCAN": 1.74, "PBEsol": 1.2, "LDA": 1.3, "HSE06": 2.88}, "last_filled_and_first_empty_levels'_shifts_from_the_wurtzite_phase_eV": {"HSE06": [0.29, -0.2]}, "lowest_sites_found": [{"what": "cation vacancy", "bonded_sites": ["O", "O", "O", "O"], "nearest_dopant_A": 3.2, "nearest_vacancy_A": 4.6}, {"what": "cation vacancy", "bonded_sites": ["O", "O", "O", "O"], "nearest_dopant_A": 3.2, "nearest_vacancy_A": 4.6}]}}, "r²SCAN+rVV10_structure_of_the_wurtzite_phase": {"cell_A": [[9.836, 0.0, 0.0], [0.0, 11.357, 0.0], [0.0, 0.0, 9.949]], "fractional_positions": {"Zn": "0.9993 0.0007 0.0020; 0.1717 0.2497 0.0004; 0.0020 0.1663 0.2493; 0.0017 0.9954 0.4995; 0.1650 0.2539 0.5015; 0.0067 0.1656 0.7585; 0.1746 0.4166 0.7458; 0.1661 0.9153 0.2544; 0.1669 0.9175 0.7487; 0.3325 0.1677 0.2586; 0.5023 0.4176 0.2538; 0.4998 0.2500 0.5038; 0.3346 0.5014 0.0060; 0.4967 0.7512 0.0022; 0.5018 0.9187 0.2521; 0.4971 0.7488 0.5006; 0.4989 0.9148 0.7530; 0.8317 0.2558 0.0081; 0.6686 0.1680 0.2525; 0.6656 0.9956 0.5064; 0.8344 0.2374 0.4999; 0.6651 0.1673 0.7585; 0.6688 0.4960 0.0080; 0.8318 0.9173 0.2558; 0.6579 0.5074 0.4995; 0.8396 0.7436 0.5122; 0.6669 0.6724 0.7562; 0.8371 0.9165 0.7480", "Mg": "0.1662 0.4165 0.2537; 0.9944 0.4987 0.9606; 0.1613 0.7494 0.9647; 0.1534 0.7429 0.5159; 0.3317 0.0009 0.0029; 0.4989 0.2516 0.0050; 0.3320 0.9956 0.5024; 0.3361 0.1666 0.7495; 0.5000 0.4190 0.7554; 0.3328 0.6701 0.2534; 0.3276 0.4991 0.4984; 0.3344 0.6654 0.7493; 0.6684 0.0011 0.9995; 0.8417 0.4209 0.2889; 0.8331 0.7516 0.9798; 0.6657 0.6681 0.2471", "Ti": "0.9990 0.6691 0.2175; 0.8381 0.4182 0.7107", "O": "0.9992 0.9984 0.2019; 0.1678 0.2499 0.1987; 0.0014 0.1626 0.4491; 0.1738 0.4109 0.4450; 0.0005 0.0041 0.6984; 0.1688 0.2490 0.7025; 0.9977 0.1703 0.9561; 0.1695 0.4169 0.9516; 0.9962 0.5044 0.2008; 0.1648 0.7481 0.1883; 0.9954 0.6898 0.4024; 0.1672 0.9098 0.4520; 0.9935 0.4876 0.7383; 0.1727 0.7526 0.7130; 0.9971 0.6639 0.0034; 0.1658 0.9205 0.9505; 0.3321 0.0002 0.2017; 0.5001 0.2505 0.2021; 0.3345 0.1629 0.4569; 0.4992 0.4173 0.4540; 0.3359 0.0015 0.6994; 0.5030 0.2536 0.7044; 0.3371 0.1660 0.9472; 0.5008 0.4171 0.9521; 0.3346 0.5028 0.2053; 0.4991 0.7511 0.2019; 0.3261 0.6679 0.4515; 0.4997 0.9156 0.4504; 0.3378 0.5004 0.6962; 0.5004 0.7488 0.6994; 0.3341 0.6657 0.9479; 0.4999 0.9182 0.9526; 0.6685 0.0016 0.1974; 0.8358 0.2599 0.2097; 0.6649 0.1630 0.4520; 0.8246 0.4113 0.4953; 0.6664 0.0030 0.7055; 0.8370 0.2519 0.7055; 0.6670 0.1692 0.9563; 0.8219 0.4124 0.9206; 0.6773 0.4977 0.2094; 0.8327 0.7508 0.1891; 0.6680 0.6693 0.4449; 0.8317 0.9138 0.4524; 0.6705 0.5020 0.7050; 0.8287 0.7521 0.7059; 0.6643 0.6638 0.9571; 0.8335 0.9195 0.9485"}}, "notes_on_the_results": {"doubts": ["In r²SCAN, the wurtzite phase had 1 of its 24 columns turn over. It ended with a mean buckling of 0.48 Å, 0 columns flat, and its atoms 0.06 Å rms sideways from their sites.", "In PBEsol, the wurtzite phase had 1 of its 24 columns turn over. It ended with a mean buckling of 0.49 Å, 0 columns flat, and its atoms 0.06 Å rms sideways from their sites."]}, "run_times": ["one phase's search with PET-MAD, and its r²SCAN+rVV10 relaxations in our DFT code, 6 runs (94 atoms): 386 to 2,161 s each on 8 vCPUs (AMD EPYC 9755, Intel Xeon).", "one route's r²SCAN+rVV10 relaxations and elastic bands in our DFT code, with starts and steps from PET-MAD (94 atoms): 705 s on 8 vCPUs (AMD EPYC 9755).", "r²SCAN+rVV10 single points in our DFT code, with a search for lower electronic states and Bader charges (94 atoms): 980 s on 8 vCPUs (AMD EPYC 9755).", "the phases, bands and saddle relaxed again in r²SCAN, in our DFT code, with steps from PET-MAD (94 atoms): 239 s on 8 vCPUs (AMD EPYC 9755).", "r²SCAN single points in our DFT code, with a search for lower electronic states (94 atoms): 253 s on 8 vCPUs (AMD EPYC 9755).", "the phases, bands and saddle relaxed again in PBEsol, in our DFT code, with steps from PET-MAD (94 atoms): 154 s on 8 vCPUs (AMD EPYC 9755).", "PBEsol single points in our DFT code, with a search for lower electronic states (94 atoms): 47 s on 8 vCPUs (AMD EPYC 9755).", "the phases, bands and saddle relaxed again in LDA, in our DFT code, with steps from PET-MAD (94 atoms): 468 s on 8 vCPUs (AMD EPYC 9755).", "LDA single points in our DFT code, with a search for lower electronic states (94 atoms): 84 s on 8 vCPUs (AMD EPYC 9755).", "HSE06 single points in our DFT code, with a search for lower electronic states (94 atoms): 42 s on one H100."]}